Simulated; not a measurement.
{"formula": "LaFe2Ga", "space_group": "Pmma", "property": "relaxed structure and formation energy", "method": {"name": "r²SCAN", "program": "dft", "known_error": "On magnetic metals in our tests, it missed measured formation enthalpies by 0.08 eV per atom and volumes by 2% on average. Its competing phases and elements may have used any of our builds. Put on one zero, their energies agreed within 0.13 meV per atom in nine of ten, but about one magnetic run in fifty ended in another state."}, "notes": ["A learned potential took the relaxation's first steps, and DFT finished it. No distortion of lower symmetry was looked for, except any that an order of spins or orbitals brings, so the crystal may be unstable against one.", "The hull is built from a list of measured and predicted phases of these elements, in the same method. Most of those were relaxed by a learned potential and then loosely by DFT, which in a few left the potential's cell as it was.", "In our tests the cohesive energies of 22 transition metals missed by 0.4 eV per atom on average, and a compound carries its elements' errors in proportion.", "The states at the Fermi level are averaged over about 0.1 eV.", "A label such as Fe1 counts that element's sites, in the structure's order.", "The formation energy is relative to double hcp La, ferromagnetic bcc Fe and α-Ga.", "Our list of phases has no other structure of this formula, so none was compared.", "r²SCAN puts the magnetic metals Cr, Fe and Co too low in energy beside many of their compounds, so one that has been made can seem unstable, most of all where that element is among its competing phases. In our tests, the formation energies of CoSb, Co₂P, Zr₂Co, HfCo₂, FeGe, FeSi and Cr₃Si lay about 0.1 to 0.2 eV per atom above measured ones, but those of Pt's alloys with Cr or Fe (CrPt₃, FePt, FePt₃ and Fe₃Pt) lay about as far below.", "r²SCAN can give a metal moments that are too large, or that the real one lacks, and can choose the wrong order."], "caution": "Some of these results are doubtful; see the notes after them.", "values": {"formation_energy_eV_per_atom": -0.254, "energy_above_hull_meV_per_atom": 92, "cohesive_energy_eV_per_atom": 4.28, "band_gap_eV": 0.0, "states_at_fermi_level_per_eV_per_atom": 0.58, "unenhanced_sommerfeld_coefficient_mJ_per_K2_per_mol_of_atoms": 1.36, "density_g_per_cm3": 7.06, "volume_Å3_per_atom": 18.84, "magnetic_order": "ferromagnetic", "kind_of_order_is_decided_in_this_method": false, "net_moment_μB_per_formula_unit": 4.22, "dimensions_of_bonding": 3, "is_polar": false, "nearest_neighbours_Å": {"Fe–Fe": 2.46, "Fe–Ga": 2.54, "La–Fe": 2.98}, "neighbours": {"La": "7 Fe (1 at 2.98, 2 at 3.14 and 4 at 3.37 Å), 6 Ga (4 at 3.28 and 2 at 3.36 Å) and 4 La (2 at 3.60 and 2 at 4.01 Å)", "Fe1": "6 Fe (4 at 2.46 and 2 at 2.59 Å), 2 Ga at 2.54 Å and 4 La at 3.37 Å [icosahedron]", "Fe2": "6 Fe (4 at 2.46 and 2 at 2.86 Å), 2 Ga at 2.55 Å and 3 La (1 at 2.98 and 2 at 3.14 Å)", "Ga": "4 Fe (2 at 2.54 and 2 at 2.55 Å) and 6 La (4 at 3.28 and 2 at 3.36 Å)"}, "shortest_distances_of_other_pairs_Å": {"Ga–Ga": 3.88}, "lowest_mixture_of_other_formulas": [{"formula": "LaGa", "space_group": "Cmcm", "share_of_atoms": 0.5, "formation_energy_eV_per_atom": -0.69, "structure_is_from": "the Materials Project"}, {"formula": "Fe", "share_of_atoms": 0.5}], "energy_above_that_mixture_meV_per_atom": 92}, "structure": {"cell": {"a": 5.176, "b": 4.007, "c": 7.266}, "sites": [["La", "2e", 0.25, 0, 0.3274], ["Fe", "2b", 0, 0.5, 0], ["Fe", "2e", 0.25, 0, 0.9167], ["Ga", "2f", 0.25, 0.5, 0.6988]], "relaxed_in": "r²SCAN", "before_relaxation": {"source": "a calculated one from the Alexandria database", "space_group": "Pmma", "cell": {"a": 5.094, "b": 4.01, "c": 7.216}, "sites": [["La", "2e", 0.25, 0, 0.3223], ["Fe", "2b", 0, 0.5, 0], ["Fe", "2e", 0.25, 0, 0.9184], ["Ga", "2f", 0.25, 0.5, 0.6942]]}}, "notes_on_the_results": {"notes": ["The relaxed crystal is itself among the listed phases, one from OQMD.", "The magnetic order is undecided, since the lowest states are too close to rank with confidence."]}, "run_times": {"relaxation_and_ground_state": ["The learned potential PET-OMat, first guess at the structure, which DFT may not use (8 atoms): 10 s on 4 vCPUs (AMD EPYC).", "r²SCAN single point, 9 runs (8 atoms): from 13 s (72 k-points, spin-polarised) to 39 s (280 k-points, spin-polarised, light settings) on 4 vCPUs, summing to 3.2 min.", "r²SCAN single point, 20 runs (spin-polarised): from 9 s (16 atoms, 140 k-points, light settings) to 40 s (16 atoms, 160 k-points, light settings) on 16 vCPUs (AMD EPYC), summing to 6.2 min.", "r²SCAN relaxation, 3 runs (8 atoms, spin-polarised): from 14 s (252 k-points, 4 steps) to 23 s (315 k-points, 8 steps) on 16 vCPUs (AMD EPYC), summing to 56 s.", "r²SCAN single point with band energies (8 atoms, 576 k-points, bands at 270 k-points, spin-polarised): 29 s on 16 vCPUs (AMD EPYC).", "Together these used 2.3 vCPU-hours."]}}